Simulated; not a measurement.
{"formula": "FeGa3", "space_group": "P4_2/mnm", "property": "phonon spectrum", "method": {"name": "harmonic phonons by finite displacements in r²SCAN", "program": "The DFT code for the forces and phonopy 4.13 for the interpolation, with our own scripts for the force constants and sums", "known_error": "In our tests of r²SCAN on insulators without moments, the highest optical frequency at Γ, without any longitudinal shift, was typically 1.3% from the measured one (91 crystals) and the entropy at 298 K 1.2% (62), with nine in ten within about 6 and 4%, but one soft polar mode was 30% too low."}, "notes": ["The force constants are from frozen waves at 6 distinct wavevectors, on a superlattice that is at least 12 Å across.", "The LO–TO splitting is from Born charges and ε∞ found by perturbation theory with r²SCAN.", "The optical frequencies at Γ are without the shift of the longitudinal modes.", "The sums over the modes are given whether or not the crystal survives to each temperature, and leave out anharmonicity and thermal expansion.", "An instability between the calculated wavevectors could be missed, as could a weak one to a uniform strain.", "The Debye temperature is that of a Debye spectrum with the same mean frequency, and can lie far from the usual one, which rests on the sound waves.", "The dispersion's lines are in the reciprocal axes of the conventional cell, and run from Γ up to the wave that doubles the primitive cell. A point with * is interpolated, which is least sure for the lowest branches, and can make a real mode imaginary. At ζ = 0 the longitudinal modes have their shift for that direction.", "The remaining notes are on the crystal's structure and ground state.", "In an intermetallic compound, boride, carbide or silicide of a transition metal, the gap in r²SCAN can be too wide as well as too narrow."], "values": {"has_imaginary_modes": false, "highest_frequency_cm-1": 380, "optical_frequencies_at_gamma_cm-1": [67, 79, 79, 88, 90, 90, 107, 112, 118, 118, 119, 131, 143, 143, 146, 152, 152, 166, 166, 169, 170, 173, 173, 174, 174, 189, 189, 212, 212, 230, 240, 240, 250, 270, 270, 280, 294, 294, 294, 299, 309, 336, 337, 346, 346], "highest_longitudinal_frequency_at_gamma_cm-1": 380, "frequencies_at_zone_boundary_cm-1": {"R": [63, 63, 76, 76, 85, 85, 90, 90, 112, 112, 119, 119, 124, 124, 136, 136, 139, 139, 151, 151, 157, 157, 169, 169, 173, 173, 180, 180, 206, 206, 207, 207, 215, 215, 221, 221, 281, 281, 284, 284, 308, 308, 320, 320, 334, 334, 348, 348], "X": [72, 72, 76, 76, 82, 82, 90, 90, 101, 101, 113, 113, 115, 115, 131, 131, 132, 132, 153, 153, 170, 170, 172, 172, 181, 181, 186, 186, 197, 197, 202, 202, 218, 218, 232, 232, 271, 271, 300, 300, 300, 300, 315, 315, 330, 330, 361, 361], "M": [73, 73, 74, 74, 88, 88, 100, 100, 103, 103, 103, 103, 115, 115, 131, 131, 145, 145, 155, 155, 174, 174, 177, 177, 186, 186, 190, 190, 191, 191, 191, 191, 204, 204, 252, 252, 272, 272, 273, 273, 299, 299, 314, 314, 335, 335, 365, 365], "Z": [74, 74, 78, 78, 78, 78, 85, 85, 94, 94, 104, 104, 125, 125, 145, 145, 148, 148, 154, 154, 159, 159, 171, 171, 172, 172, 193, 193, 195, 195, 204, 204, 210, 210, 238, 238, 269, 269, 292, 292, 295, 295, 334, 334, 341, 341, 346, 346], "A": [77, 77, 82, 82, 84, 84, 89, 89, 104, 104, 110, 110, 120, 120, 137, 137, 145, 145, 158, 158, 159, 159, 161, 161, 169, 169, 176, 176, 183, 183, 215, 215, 225, 225, 264, 264, 272, 272, 275, 275, 305, 305, 306, 306, 335, 335, 353, 353]}, "dispersion_cm-1": {"(ζ, 0, 0)": {"ζ = 0": [0, 0, 0, 67, 79, 81, 88, 90, 90, 107, 112, 118, 118, 119, 131, 143, 143, 146, 152, 153, 166, 166, 169, 170, 173, 173, 174, 180, 189, 189, 212, 213, 230, 240, 250, 252, 270, 270, 280, 294, 294, 299, 309, 312, 336, 337, 346, 380], "ζ = 1/4*": [44, 46, 70, 73, 82, 82, 83, 90, 92, 107, 110, 113, 115, 120, 126, 130, 140, 151, 152, 157, 165, 168, 170, 174, 174, 179, 180, 181, 190, 197, 203, 211, 221, 232, 242, 245, 270, 272, 288, 292, 295, 307, 312, 313, 333, 341, 344, 375], "ζ = 1/2": [72, 72, 76, 76, 82, 82, 90, 90, 101, 101, 113, 113, 115, 115, 131, 131, 132, 132, 153, 153, 170, 170, 172, 172, 181, 181, 186, 186, 197, 197, 202, 202, 218, 218, 232, 232, 271, 271, 300, 300, 300, 300, 315, 315, 330, 330, 361, 361]}, "(ζ, ζ, 0)": {"ζ = 0": [0, 0, 0, 67, 79, 81, 88, 90, 90, 107, 112, 118, 118, 119, 131, 143, 143, 146, 152, 153, 166, 166, 169, 170, 173, 173, 174, 180, 189, 189, 212, 213, 230, 240, 250, 252, 270, 270, 280, 294, 294, 299, 309, 312, 336, 337, 346, 380], "ζ = 1/4*": [55, 58, 77, 80, 82, 86, 86, 95, 98, 98, 110, 112, 114, 118, 124, 137, 137, 138, 151, 161, 169, 170, 172, 174, 174, 178, 182, 184, 190, 202, 205, 211, 214, 215, 239, 254, 271, 272, 274, 296, 298, 299, 305, 326, 328, 342, 352, 371], "ζ = 1/2": [73, 73, 74, 74, 88, 88, 100, 100, 103, 103, 103, 103, 115, 115, 131, 131, 145, 145, 155, 155, 174, 174, 177, 177, 186, 186, 190, 190, 191, 191, 191, 191, 204, 204, 252, 252, 272, 272, 273, 273, 299, 299, 314, 314, 335, 335, 365, 365]}, "(0, 0, ζ)": {"ζ = 0": [0, 0, 0, 67, 79, 79, 88, 90, 90, 112, 118, 118, 119, 123, 131, 143, 143, 146, 152, 153, 166, 166, 169, 173, 173, 174, 174, 179, 189, 189, 212, 212, 230, 240, 240, 250, 270, 270, 280, 294, 294, 294, 299, 336, 337, 346, 346, 361], "ζ = 1/4*": [43, 43, 59, 70, 79, 79, 85, 92, 92, 105, 105, 115, 121, 130, 130, 145, 150, 150, 152, 159, 161, 161, 164, 171, 171, 182, 184, 186, 186, 194, 209, 209, 220, 228, 239, 239, 270, 270, 284, 295, 295, 297, 315, 336, 336, 346, 346, 356], "ζ = 1/2": [74, 74, 78, 78, 78, 78, 85, 85, 94, 94, 104, 104, 125, 125, 145, 145, 148, 148, 154, 154, 159, 159, 171, 171, 172, 172, 193, 193, 195, 195, 204, 204, 210, 210, 238, 238, 269, 269, 292, 292, 295, 295, 334, 334, 341, 341, 346, 346]}}, "density_of_states": {"bin_width_cm-1": 20, "percent_of_modes": [0, 0, 1, 7, 10, 7, 9, 8, 12, 8, 7, 4, 2, 5, 4, 6, 5, 3, 1]}, "mean_frequency_cm-1": 187, "mean_frequency_by_element_cm-1": {"Fe": 272, "Ga": 159}, "debye_temperature_of_the_mean_frequency_K": 359, "widest_gap_cm-1": 0, "zero_point_energy_meV_per_atom": 34.8, "vibrational_free_energy_meV_per_atom": {"50 K": 34, "100 K": 31, "200 K": 14, "298 K": -13, "600 K": -140, "1000 K": -367}, "vibrational_entropy_J_per_K_mol_atoms": {"50 K": 2.7, "100 K": 9.8, "200 K": 22.4, "298 K": 31.3, "600 K": 48.0, "1000 K": 60.6}, "isochoric_heat_capacity_J_per_K_mol_atoms": {"50 K": 6.2, "100 K": 14.5, "200 K": 21.1, "298 K": 23.1, "600 K": 24.4, "1000 K": 24.8}, "isochoric_specific_heat_at_298_K_J_per_g_K": 0.348, "mean_on_site_force_constant_N_per_m": {"Fe": 261, "Ga": 124}, "rms_displacement_along_one_axis_at_298_K_Å": {"Fe": 0.059, "Ga": 0.087}, "rms_displacement_along_one_axis_at_0_K_Å": {"Fe": 0.036, "Ga": 0.043}, "rms_displacement_by_axis_at_298_K_Å": {"Fe": {"c": 0.062, "perpendicular to c": 0.057}, "Ga": {"c": 0.091, "perpendicular to c": 0.084}}}, "measured": ["The measured highest infrared-active phonon that isn't an LO mode is 332 cm⁻¹, at 300 K, by infrared reflectance, on a single crystal (Martin et al., arXiv:2302.12137, 2023).", "A measured frequency includes anharmonicity, which a harmonic one leaves out, and a mode that the measurement doesn't see can lie higher.", "Measured: Debye temperature 382 K (single crystal, calorimetric, T^3 term of heat capacity below 3 K).", "Measured: highest zone-centre phonon 332.5 cm⁻¹ (tetragonal, single crystal, 300 K, infrared reflectance)."], "structure": {"cell": {"a": 6.185, "c": 6.495}, "sites": [["Fe", "4f", 0.157, 0.157, 0], ["Ga", "4c", 0, 0.5, 0], ["Ga", "8j", 0.3447, 0.3447, 0.2637]], "relaxed_in": "r²SCAN", "starting_structure": "a measured one from the Crystallography Open Database"}, "ground_state": {"method": "r²SCAN", "program": "dft", "energy_above_hull_meV_per_atom": 0, "magnetic_order": "none"}, "notes_on_the_results": {"notes": ["The zone's boundary is listed only where a wave doubles the cell. The softest mode there has 93% of its kinetic energy on Ga. Ga moves furthest.", "The spectrum has no gap wider than 6 cm⁻¹."]}, "run_times": {"this_property": ["r²SCAN single point (16 atoms, 256 k-points): 28 s on 4 vCPUs (AMD EPYC).", "r²SCAN single point, 36 runs: from 32 s (16 atoms, 256 k-points) to 1.9 min (32 atoms, 128 k-points) on 16 vCPUs (AMD EPYC), summing to 43 min.", "r²SCAN DFPT permittivity and Born charges with their ground state (16 atoms, 5×5×5 k-mesh, further k-points of its own for the field's response): 27 s on 16 vCPUs (AMD EPYC).", "phonopy, phonon spectrum and thermal properties from given force constants (16 atoms): 3 s on 4 vCPUs (AMD EPYC).", "phonopy, phonon density of states from given force constants (16 atoms): 3 s on 4 vCPUs (AMD EPYC).", "phonopy, phonon dispersion from given force constants (16 atoms): 2 s on 4 vCPUs (AMD EPYC).", "Together these used 12 vCPU-hours."]}}